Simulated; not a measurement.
{"formula": "HgZn3Se4", "space_group": "Pmn2_1", "property": "point defect", "of": {"defect": "Se on Zn's site", "site": ["Zn", "2a", 0, 0.8261, 0.4948]}, "method": {"name": "HSE06 supercell at one k-point, with the atoms held where r²SCAN+rVV10 left them after a search in PBEsol, and corrected for its size", "program": "VASP 6.6.1, with our DFT code for the band gap and the permittivities, and pydefect 0.10.1 for the correction", "known_error": "This sort of defect wasn't checked systematically, but donors' levels deeper than 0.1 eV were 0.3 eV from measured ones on average, and anion vacancies' 0.5 eV."}, "notes": ["Charges from +4 to −2 were calculated, in a supercell of 48 atoms whose images lie 9.7 Å apart. There, at one mean-value k-point, away from Γ, VASP relaxed 28 defect structures with PBEsol, and then, with r²SCAN+rVV10, the best at each charge that the defect held. A relaxation stops, often at its first step in the second functional, once it is predicted to gain under 4 meV more in the first or 8 meV in the second, and that gain is counted. One that runs out of steps may have up to 50 meV left. The size correction (after Kumagai and Oba) uses a static permittivity of 10.9 to 11.7 by axis. Of two sites it is on the one that is lowest at a charge of +4, by 0.09 eV in PBEsol. Its other charges were started only there, and on another site its levels may differ.", "Only the nearest neighbours are listed, so longer bonds may be left out.", "The remaining notes are on the crystal's structure and ground state.", "Without spin–orbit coupling, a narrow gap in r²SCAN+rVV10 of a compound of Sb, Te, Hg or Tl can be too wide as well as too narrow."], "caution": "Some of these results are doubtful; see the notes after them.", "values": {"host_band_gap_eV": 1.69, "stable_charges": [2, 1, 0, -2], "transition_levels": [{"charges": "+2/+1", "above_valence_band_eV": 0.24, "below_conduction_band_eV": 1.45}, {"charges": "+1/0", "above_valence_band_eV": 0.44, "below_conduction_band_eV": 1.26}, {"charges": "0/-2", "above_valence_band_eV": 1.48, "below_conduction_band_eV": 0.21}]}, "structure": {"cell": {"a": 8.127, "b": 7.031, "c": 6.69}, "sites": [["Hg", "2a", 0, 0.1651, 0], ["Zn", "2a", 0, 0.8261, 0.4948], ["Zn", "4b", 0.2495, 0.3357, 0.4927], ["Se", "2a", 0, 0.161, 0.3953], ["Se", "2a", 0, 0.8109, 0.86], ["Se", "4b", 0.2364, 0.6579, 0.3583]], "relaxed_in": "r²SCAN+rVV10", "starting_structure": "a calculated one from the Alexandria database"}, "ground_state": {"method": "r²SCAN+rVV10", "program": "our DFT code", "energy_above_hull_meV_per_atom": 15, "magnetic_order": "none"}, "notes_on_the_results": {"notes": ["VASP then ran HSE06 on five of the defect's structures and on the perfect cell, with the atoms held. Those are the states that were stable in r²SCAN or might become so, and the hybrid hasn't tested any other charge. The valence-band top is the perfect cell's highest level, moved by r²SCAN's step from its k-point to the true top, and the gap of 1.7 eV is HSE06's by our DFT code. These values leave out spin–orbit coupling, which narrows the ground state's gap by 0.10 eV.", "As the Fermi level rises through the gap, the defect's charge goes from +2 to +1, then 0, then −2. (+2/+1) lies 0.24 eV above the valence-band top and 1.45 eV below the conduction-band bottom. (+1/0) lies 0.44 eV above the valence-band top and 1.26 eV below the conduction-band bottom. (0/−2) lies 1.48 eV above the valence-band top and 0.21 eV below the conduction-band bottom. It takes more than one electron at once (negative U), and there the charge −1 lies 0.17 eV higher.", "Counting from the valence-band top, the study from r²SCAN+rVV10's energies, in the same gap, has (+2/+1) at 0.20 eV; (+1/0) at 0.43 eV; (0/−2) at 1.34 eV.", "At a charge of +2, it has 4 Se at 2.53 to 2.61 Å, where Zn had 4 Se at 2.44 Å. At a charge of +1, with one unpaired electron and 80% of the atoms' spin on two Se, it has 4 Se at 2.52 to 2.97 Å, where Zn had 4 Se at 2.44 Å, and lies 0.5 Å off the site. At a charge of 0, it has 3 Se at 2.50 to 2.64 Å, where Zn had 4 Se at 2.44 Å (of which 1 Se is now 3.32 Å away), and lies 0.9 Å off the site. At a charge of −2, it has 2 Se at 2.42 to 2.84 Å and 1 Hg at 2.58 Å, where Zn had 4 Se at 2.44 Å (of which 2 Se are now 3.27 to 3.50 Å away), and lies 1.7 Å off the site, and one Se atom has moved 1.1 Å away from the defect's site.", "That near the valence-band top, and at so high a charge, (+2/+1) may not lie in the gap at all, given the error of the correction for the cell's size. That near the conduction-band bottom, and at so high a charge, (0/−2) may not lie in the gap at all, given the error of the correction for the cell's size.", "The charge +1 is stable by only 0.10 eV, which is within this method's error, so it may not be stable at all."]}, "run_times": {"this_property": ["Our DFT code, r²SCAN single point, 2 runs (16 atoms): 26 s (36 k-points) and 62 s (96 k-points) on 4 vCPUs (Intel Xeon).", "Our DFT code, r²SCAN single point with band energies (16 atoms, 36 k-points, bands at 72 k-points): 19 s on 16 vCPUs (AMD EPYC).", "Our DFT code, r²SCAN single point with band energies, 2 runs (16 atoms): 12 s (36 k-points, bands at 5 k-points) and 51 s (54 k-points, bands at 4 k-points) on 4 vCPUs.", "Our DFT code, HSE06 single point (16 atoms, 54 k-points): 4.9 min on 16 vCPUs (AMD EPYC).", "Our DFT code, r²SCAN DFPT Γ-point phonons, permittivity and Born charges with their ground state (16 atoms, 72 k-points, 150-point k-mesh for the density and further k-points of its own for the field's response): 16 min on 4 vCPUs (Intel Xeon 6975P-C).", "pydefect, finite-size charge corrections, 30 runs: 2 to 3 s each on 4 vCPUs (AMD EPYC), summing to 71 s.", "Its runs, timed or not, include those on the perfect crystal, and the semilocal search for the defect's structures."]}}